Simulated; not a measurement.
{"formula": "Sr4GaP", "space_group": "Cmmm", "property": "Bader charges", "method": {"name": "r²SCAN, with Bader's analysis of the density", "program": "our DFT code", "known_error": "In our tests on over 100 crystals, our DFT code's and VASP's mean charges of an element differed by 0.01 e in the median, and by about 0.3 e at most, in perchlorates, where our DFT code's match a calculation with all the electrons."}, "notes": ["Sites are numbered by element in the order of the structure's list, and are given only where an element's atoms differ by 0.05 e or more.", "A Bader charge is not an oxidation state: in a salt it's usually smaller, and in an alloy it also counts how the atoms share the space.", "Our own script averages the atoms' charges, and gives any maximum of the density on a bond between two like atoms of a non-metal or metalloid to those atoms."], "caution": "Some of these results are doubtful; see the notes after them.", "values": {"mean_charges_e": null}, "structure": {"cell": {"a": 10.51, "b": 10.526, "c": 4.579}, "sites": [["Sr", "4g", 0.2886, 0, 0], ["Sr", "4j", 0, 0.1931, 0.5], ["Ga", "2c", 0.5, 0, 0.5], ["P", "2a", 0, 0, 0]], "relaxed_in": "r²SCAN", "starting_structure": "a calculated one from the Open Quantum Materials Database"}, "ground_state": {"method": "r²SCAN", "program": "our DFT code", "energy_above_hull_meV_per_atom": 78, "magnetic_order": "ferromagnetic", "kind_of_order_is_decided_in_this_method": false}, "notes_on_the_results": {"notes": ["A run for this analysis departs from the ground state's: a moment differs by 0.33 μB. So one of the two isn't converged, or they are in different states. For that reason its figures, which follow, don't count as the crystal's values.", "Bader charges, in e, as each element's mean: Sr +1.27, Ga −2.85 and P −2.24.", "Where an element's atoms differ, their charges by site are: Sr1 +1.24 and Sr2 +1.30.", "The atoms' regions have mean volumes, in Å³, of: Sr 28.7, Ga 86.2 and P 52.2.", "The remaining notes are on the crystal's structure and ground state.", "The crystal's relaxation began in space group Imma with 12 atoms in the primitive cell, and ended within 0.03 Å of the higher symmetry of space group Cmmm.", "The magnetic order is undecided, since no order with opposed spins was tried. DFT often gives a metal weak moments that the real one lacks, so this one's may not be real."]}, "run_times": {"this_property": ["Our DFT code, r²SCAN single point with Bader charges, 2 runs (12 atoms, 192 k-points, spin-polarised): 61 to 75 s each on 16 vCPUs (AMD EPYC)."]}}